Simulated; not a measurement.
{"formula": "C9H13NOS2", "space_group": "P2_1/m", "property": "electric field gradients and quadrupole couplings", "method": {"name": "r²SCAN+rVV10", "program": "dft", "known_error": "In our tests on 74 crystals, 83 quadrupole couplings of various elements lay typically 10% from the measured ones, and within 25% four times in five, though small ones can be far off."}, "notes": ["The gradients are for atoms at rest. Vzz is the tensor's principal value of largest size. A coupling is the size of eQVzz/h, for the isotope's tabulated quadrupole moment Q (Stone, IAEA, INDC(NDS)-0833, 2021). A site's number counts its element's sites in the structure's order.", "Our tests had no ²H, and no ¹⁴N in a molecule. Where water or a CH₃, NH₃ or NH₄ group turns, a measured coupling is an average, and can be far smaller.", "The remaining notes are on the crystal's structure and ground state.", "In a crystal of molecules, the gap in r²SCAN+rVV10 was typically 35 to 45% narrower than by G₀W₀ in our tests."], "caution": "Some of these results are doubtful; see the notes after them.", "structure": {"cell": {"a": 7.223, "b": 6.88, "c": 10.226, "beta": 108.2}, "sites": [["C", "2e", 0.0943, 0.25, 0.1901], ["C", "2e", 0.184, 0.25, 0.0754], ["C", "2e", 0.709, 0.25, 0.5038], ["C", "2e", 0.772, 0.25, 0.2354], ["C", "2e", 0.8089, 0.25, 0.0006], ["C", "4f", 0.1945, 0.5655, 0.6773], ["C", "4f", 0.3253, 0.5674, 0.5854], ["H", "2e", 0.6141, 0.25, 0.5687], ["H", "2e", 0.6217, 0.25, 0.1668], ["H", "2e", 0.8597, 0.25, 0.5735], ["H", "4f", 0.0416, 0.5577, 0.6143], ["H", "4f", 0.2255, 0.0617, 0.745], ["H", "4f", 0.2756, 0.1213, 0.0838], ["H", "4f", 0.2988, 0.0632, 0.5215], ["H", "4f", 0.4785, 0.5628, 0.6494], ["O", "2e", 0.1881, 0.25, 0.3107], ["N", "2e", 0.8906, 0.25, 0.1406], ["S", "2e", 0.575, 0.25, 0.9117], ["S", "2e", 0.9848, 0.25, 0.9166]], "relaxed_in": "r²SCAN+rVV10", "starting_structure": "a measured one from the Crystallography Open Database"}, "values": {"sites": {"C1": {"Vzz_1e21_V_per_m2": 3.25, "asymmetry": 0.79}, "C2": {"Vzz_1e21_V_per_m2": 2.6, "asymmetry": 0.37}, "C3": {"Vzz_1e21_V_per_m2": -0.51, "asymmetry": 0.12}, "C4": {"Vzz_1e21_V_per_m2": 4.19, "asymmetry": 0.14}, "C5": {"Vzz_1e21_V_per_m2": 2.43, "asymmetry": 0.82}, "C6": {"Vzz_1e21_V_per_m2": 0.87, "asymmetry": 0.58}, "C7": {"Vzz_1e21_V_per_m2": 0.72, "asymmetry": 0.91}, "H1": {"Vzz_1e21_V_per_m2": 2.76, "asymmetry": 0.02, "isotope": "2H", "quadrupole_coupling_size_MHz": 0.19, "highest_NQR_line_MHz": 0.144}, "H2": {"Vzz_1e21_V_per_m2": 2.59, "asymmetry": 0.07, "isotope": "2H", "quadrupole_coupling_size_MHz": 0.179, "highest_NQR_line_MHz": 0.138}, "H3": {"Vzz_1e21_V_per_m2": 2.71, "asymmetry": 0.02, "isotope": "2H", "quadrupole_coupling_size_MHz": 0.187, "highest_NQR_line_MHz": 0.141}, "H4": {"Vzz_1e21_V_per_m2": 2.72, "asymmetry": 0.01, "isotope": "2H", "quadrupole_coupling_size_MHz": 0.188, "highest_NQR_line_MHz": 0.142}, "H5": {"Vzz_1e21_V_per_m2": 2.77, "asymmetry": 0.03, "isotope": "2H", "quadrupole_coupling_size_MHz": 0.191, "highest_NQR_line_MHz": 0.145}, "H6": {"Vzz_1e21_V_per_m2": 2.65, "asymmetry": 0.04, "isotope": "2H", "quadrupole_coupling_size_MHz": 0.183, "highest_NQR_line_MHz": 0.139}, "H7": {"Vzz_1e21_V_per_m2": 2.73, "asymmetry": 0.02, "isotope": "2H", "quadrupole_coupling_size_MHz": 0.188, "highest_NQR_line_MHz": 0.142}, "H8": {"Vzz_1e21_V_per_m2": 2.69, "asymmetry": 0.02, "isotope": "2H", "quadrupole_coupling_size_MHz": 0.186, "highest_NQR_line_MHz": 0.141}, "O": {"Vzz_1e21_V_per_m2": -15.4, "asymmetry": 0.06, "isotope": "17O", "quadrupole_coupling_size_MHz": 9.56, "highest_NQR_line_MHz": 2.87}, "N": {"Vzz_1e21_V_per_m2": -5.76, "asymmetry": 0.2, "Vzz_axis": "along b", "isotope": "14N", "quadrupole_coupling_size_MHz": 2.85, "highest_NQR_line_MHz": 2.28}, "S1": {"Vzz_1e21_V_per_m2": -20.3, "asymmetry": 0.78, "isotope": "33S", "quadrupole_coupling_size_MHz": 34.1, "highest_NQR_line_MHz": 18.7}, "S2": {"Vzz_1e21_V_per_m2": -20.7, "asymmetry": 0.9, "isotope": "33S", "quadrupole_coupling_size_MHz": 34.7, "highest_NQR_line_MHz": 19.6}}}, "ground_state": {"method": "r²SCAN+rVV10", "program": "dft", "energy_above_hull_meV_per_atom": 122, "magnetic_order": "none"}, "notes_on_the_results": {"notes": ["By Löwdin's projections, N's p orbital along the axis of Vzz holds 1.48 electrons, and the two across it 1.19 each on average. These counts move charge from anions to cations, so they compare only between sites with like neighbours, and to about 0.03 electron. In our tests such counts followed large changes of a gradient, but not always those of about 10%.", "Where the asymmetry is near 1, Vzz's sign and axis say little.", "The remaining notes are on the crystal's structure and ground state.", "Its volume ends 7% smaller than in the measured structure from which it began. The calculation leaves out thermal and zero-point expansion."]}, "run_times": {"this_property": ["r²SCAN+rVV10 single point with electric field gradients (52 atoms, 80 k-points): 17 s on 16 vCPUs (Intel Xeon).", "r²SCAN+rVV10 single point (52 atoms, 80 k-points): 20 s on 16 vCPUs (AMD EPYC).", "Together these used 9.9 vCPU-minutes."]}}